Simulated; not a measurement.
{"what": "the O 1s, Ga 2p and Al 2p XPS lines at a defect", "defect": "a dangling bond on Ga, backed by three N", "passivant": "OH", "place": "0.8 Å into the GaN from interface 1, the Ga face, (0001), of GaN under Al₂SiO₅", "stack": "Al₂SiO₅ on GaN(0001)", "series": ["XPS lines: one dangling bond's passivants (at H165, a dangling bond on Ga, backed by three N) in a stack of Al₂SiO₅ on GaN(0001), by the passivant"], "model": "The clean cell has 275 atoms and is 11.5 × 11.5 Å in the plane. It repeats 13 Å of GaN and 11 Å of amorphous Al₂SiO₅, with no vacuum. The cell is a periodic stack of 13 Å of GaN(0001), at its own r²SCAN lattice in the plane, and 11 Å of amorphous Al₂SiO₅, of about 2.8 g/cm³. The channel's two faces have 14 Ga–O, 7 N–Al, 5 N–Si, 3 N–H and 1 Ga–H bonds. The film has just enough oxygen to close every shell. The learned potentials NEP89 and PET-MAD melted the film and cooled it over about 110 ps, with restraints that kept the faces' chosen bonds, the layers and a small dipole, and kept it from crystallising. It was chosen from several such quenches for a clean gap and a weak field in the channel, in r²SCAN. r²SCAN made and undid 12 defects in it, to let it settle, and relaxed its atoms and its period. A real interface has many local structures, and this is only one model.", "method": "XPS binding energies by ΔSCF in VASP 6.6.1, with plane waves to 420 eV and PAW potentials, in the screened hybrid HSE06, the meta-GGA r²SCAN and the GGA PBEsol, each self-consistent. A binding energy is the total energy with one core electron taken from one atom, less the ground state's, with the atoms held. The valence electrons relax about the hole. The hole is spherical and has no spin, and the other core electrons are frozen, so there are no multiplets, spin–orbit splittings, satellites or widths. The structures were relaxed beforehand in our DFT code's HSE06. The runs have the one k-point (¼, ¼, ¼). The electron leaves the cell, and the hole's periodic images are removed by this study's own solution of Komsa and Pasquarello's model, with the layers' calculated optical permittivities. That leaves a lone hole at its nearest interface, with the thick layer on each side going on for ever, and with any layer of under 8.5 Å between them as it is. No layer has free carriers. The defect has the lowest form that a search found near its site, from starts that were built by rule or proposed by learned potentials. It's named as it was built, and its bonds show what it became. Only a few of the added and near atoms have a hole. Most near ones were picked for a bond to an added atom or for the largest change of their potential in our DFT code, so they aren't typical. Each charge has the spin that a search for lower electronic states found in our DFT code, and keeps it with the hole. Of the charges that stayed at the defect, those given are up to three that HSE06 has lowest as the Fermi level crosses the gap of GaN, with the one at its top, and the neutral one of a bare O vacancy. None under −4 was tried, and those over +4 only for some impurities and added protons. The defect's own images are removed by that model too, with static permittivities, and its cell is lined up with the clean stack at the far atoms. The PAW files are Al_GW, Ga_d, H, N, O and Si_GW. VASP's warning from BRMIX comes once, as a charged cell's run starts from neutral atoms' densities, and is harmless there. Where mixing didn't settle, a run went on by direct minimisation, and any error from FEXCP is that first try's.", "known_errors": "Against measurements, this study's HSE06 values (r²SCAN's at metals) were off on average by 0.32 eV (28.4%) in 55 shifts of atoms at interfaces or defects (with the right sign in 50 of the 51 of 0.3 eV or more), 0.33 eV (12.1%) in 16 shifts between layers (with the right sign in 16 of the 16 of 0.3 eV or more) and 0.42 eV (42% of a typical shift of 1 eV) in 38 lines counted from another element's or from a metal's Fermi level. Our marks are 25% with nine right signs in ten for each of the first two groups, and 0.5 eV for the third. By those, the first misses. Without GeO₂'s values, whose miss led us to change Ge's PAW file, the first group was 0.29 eV (26.6%) off, and the first misses. 49 more measured values have no calculated one. A measured peak's assignment to a bonding is itself often inferred, and some were measured on another shell, as Ga's and Ge's 3d. Of the shifts in the first two groups, O's 12 were 0.50 eV (32.1%) off; Ga's 6 were 0.39 eV (55%) off, too small. As a test of the frozen core, HSE06's shifts between gas molecules were set against all-electron ΔSCF in PySCF: O 1s was, on average over 15 shifts, 0.02 eV (1%) off; Ga 2p was, on average over 2 shifts, 0.08 eV (5%) too large; Al 2p was, on average over 2 shifts, 0.15 eV (12%) off. In r²SCAN, a cell of twice the area moved six shifts in three clean stacks by up to 0.04 eV (4% of a shift of 1 eV), and a 4 × 4 mesh of k-points by up to 0.01. A shift between two layers includes this model's interface dipole. Its error can only be judged from the band offsets, which have the functional's own error too. Over this study's defects the size checks average 0.02, 0.03 and 0.07 eV at charges 0, ±1 and ±2 (about 9, 3 and 6% of the initial-state changes), though far-reaching forms have none. At ±3 and ±4, where few have one, the correction for the defect's images averages 0.4 eV (25%). No higher charge has one, so those are the least sure. ", "conventions": "A shift is positive where the binding energy is higher, and counts from a layer's mean line in the clean stack: O 1s and Al 2p from that of the amorphous Al₂SiO₅ and Ga 2p from that of the GaN. A mean line is that of the layer's regular inner atoms, with their mean initial state and the mean screening of up to three of them. A shift's initial-state part is that of the core's Kohn–Sham level in the ground state, and its final-state part is the rest, which comes from how the hole is screened. Each binding energy is calculated as a difference from the same line in a gas, and put on an absolute scale by the measured O 1s at 539.9 eV in H₂O (as given in Huang, J. Chem. Theory Comput., 20, 7990, 2024) and Al 2p at 79.33 eV in Al(C₅H₇O₂)₃ (as given in Schaaf, Lawrence Berkeley Laboratory preprint LBL-4176, 1975, on an old scale that is probably about 0.2 eV low). A shift uses no measured value. The valence edge of GaN is its bulk's, at the layer's middle in the clean stack, in each functional's own bands, and a crystal's includes spin–orbit coupling. Its distance from this cell's last filled level is our DFT code's, with r²SCAN's for PBEsol. A measurement from the Fermi level is higher by that level's height over the edge. An IAO charge is an atom's charge in our DFT code's intrinsic atomic orbitals, in HSE06, without the hole. Atoms keep their numbers in the clean stack. A depth counts from the plane that divides two layers, which an interface's own atoms can lie on either side of. Interface 1 is the Ga face, (0001), of GaN under Al₂SiO₅. Interface 2 is the N face, (000-1), of GaN under Al₂SiO₅. Added atoms follow the last. A change is an atom's binding energy with the defect, less its own in the clean stack. Places in Å count from the defect's centre, with z across the layers.", "mean_lines_of_the_clean_stack": [{"line": "Ga 2p", "layer": "GaN", "inner_atoms": 45, "of_which_a_hole_counts_in_the_mean": 1, "shift_eV": "the zero", "Ga 2p binding energy from the valence edge of GaN, less that of gaseous GaCl₃ from the vacuum, eV": {"HSE06": -11.12, "r²SCAN": -10.54, "PBEsol": -10.21}, "standard_deviation_of_their_initial_state_shifts_in_PBEsol_eV": 0.05, "slope_of_the_layer's_initial_state_shifts_along_z_in_PBEsol_eV_per_nm": 0.02, "part of the line that is screening by the other layers, in the continuum model, eV": 0.04}, {"line": "Al 2p", "layer": "amorphous Al₂SiO₅", "inner_atoms": 14, "of_which_a_hole_counts_in_the_mean": 3, "shift_eV": "the zero", "Al 2p binding energy from the valence edge of GaN, eV": {"HSE06": 73.25, "r²SCAN": 73.78, "PBEsol": 73.99}, "standard_deviation_of_their_initial_state_shifts_in_PBEsol_eV": 0.35, "slope_of_the_layer's_initial_state_shifts_along_z_in_PBEsol_eV_per_nm": 0.09, "part of the line that is screening by the other layers, in the continuum model, eV": -0.12}, {"line": "O 1s", "layer": "amorphous Al₂SiO₅", "inner_atoms": 35, "of_which_a_hole_counts_in_the_mean": 3, "shift_eV": "the zero", "O 1s binding energy from the valence edge of GaN, eV": {"HSE06": 529.59, "r²SCAN": 530.21, "PBEsol": 530.48}, "standard_deviation_of_their_initial_state_shifts_in_PBEsol_eV": 0.71, "slope_of_the_layer's_initial_state_shifts_along_z_in_PBEsol_eV_per_nm": 0.09, "part of the line that is screening by the other layers, in the continuum model, eV": -0.1}], "the_same_atoms_in_the_clean_stack": [{"atom": "Ga150", "place": "0.9 Å into the GaN from interface 1", "bonds_angstrom": {"H165": 1.533, "N132": 1.953, "N134": 1.974, "N135": 1.975}, "iao_charge": 0.69, "Ga 2p shift, eV": {"HSE06": -0.23, "r²SCAN": -0.2, "PBEsol": -0.22}, "parts_of_PBEsol's_shift_eV": {"initial_state": -0.22, "final_state": 0.0}}, {"atom": "Al170", "place": "3.0 Å into the amorphous Al₂SiO₅ from interface 1", "bonds_angstrom": {"O196": 1.695, "O198": 1.718, "O247": 1.763, "O175": 1.821}, "iao_charge": 1.34, "Al 2p shift, eV": {"HSE06": -1.19, "r²SCAN": -1.18, "PBEsol": -1.11}, "parts_of_PBEsol's_shift_eV": {"initial_state": -1.13, "final_state": 0.02}}, {"atom": "O198", "place": "2.6 Å into the amorphous Al₂SiO₅ from interface 1", "bonds_angstrom": {"Si238": 1.564, "Al170": 1.718}, "bond_angles_degrees": [169], "iao_charge": -0.92, "O 1s shift, eV": {"HSE06": -0.53, "r²SCAN": -0.52, "PBEsol": -0.52}, "parts_of_PBEsol's_shift_eV": {"initial_state": -0.49, "final_state": -0.03}}], "with_the_defect": [{"charge": "0", "net_spin_moment_mu_B": 0, "Fermi levels at which our DFT code's HSE06 has it lowest of the charges that stayed at the defect, in eV over the valence edge of GaN where that layer comes nearest, in a gap of 3.21 eV": [0.0, 3.21], "place": "0.2 Å into the amorphous Al₂SiO₅ from interface 1", "new_bonds_angstrom": {"Ga150–O276": 1.89, "Al170–O276": 1.96, "O198–Al246": 2.09, "Al206–O249": 2.18, "O276–H277": 0.97}, "broken_bonds_angstrom": {"O154–Al235": 2.68}, "atoms_with_a_hole": [{"atom": "O276", "which": "added", "place": "0.9 Å into the amorphous Al₂SiO₅ from interface 1", "bonds_angstrom": {"H277": 0.965, "Ga150": 1.888, "Al170": 1.957}, "bond_angles_degrees": [103, 106, 150], "iao_charge": -0.73, "O 1s shift, eV": {"HSE06": 0.07, "r²SCAN": 0.05, "PBEsol": -0.02}, "parts_of_PBEsol's_shift_eV": {"initial_state": 0.32, "final_state": -0.34}}, {"atom": "Ga150", "which": "bonded to the added O", "place": "0.9 Å into the GaN from interface 1", "bonds_angstrom": {"O276": 1.888, "N132": 1.93, "N134": 1.945, "N135": 1.952}, "iao_charge": 0.95, "Ga 2p shift, eV": {"HSE06": 0.48, "r²SCAN": 0.45, "PBEsol": 0.42}, "parts_of_PBEsol's_shift_eV": {"initial_state": 0.13, "final_state": 0.29}, "change_eV": {"HSE06": 0.71, "r²SCAN": 0.65, "PBEsol": 0.63}, "parts_of_PBEsol's_change_eV": {"initial_state": 0.35, "final_state": 0.28}}, {"atom": "Al170", "which": "bonded to the added O", "place": "2.8 Å into the amorphous Al₂SiO₅ from interface 1", "bonds_angstrom": {"O196": 1.755, "O198": 1.812, "O247": 1.821, "O175": 1.905, "O276": 1.957}, "iao_charge": 1.32, "Al 2p shift, eV": {"HSE06": -0.81, "r²SCAN": -0.8, "PBEsol": -0.79}, "parts_of_PBEsol's_shift_eV": {"initial_state": -0.74, "final_state": -0.05}, "change_eV": {"HSE06": 0.38, "r²SCAN": 0.38, "PBEsol": 0.33}, "parts_of_PBEsol's_change_eV": {"initial_state": 0.39, "final_state": -0.06}}, {"atom": "O198", "which": "3.1 Å from the defect's centre", "place": "3.1 Å into the amorphous Al₂SiO₅ from interface 1", "bonds_angstrom": {"Si238": 1.625, "Al170": 1.812, "Al246": 2.086}, "bond_angles_degrees": [94, 126, 138], "iao_charge": -0.88, "O 1s shift, eV": {"HSE06": -0.06, "r²SCAN": -0.06, "PBEsol": -0.07}, "parts_of_PBEsol's_shift_eV": {"initial_state": 0.04, "final_state": -0.11}, "change_eV": {"HSE06": 0.47, "r²SCAN": 0.46, "PBEsol": 0.46}, "parts_of_PBEsol's_change_eV": {"initial_state": 0.53, "final_state": -0.07}}], "near_atoms_angstrom": {"O276": [-0.06, 0.07, 0.62], "H277": [0.48, -0.72, 0.53], "Ga150": [-0.42, 0.65, -1.15], "N134": [0.94, -0.55, -1.86], "Al170": [-0.41, 0.17, 2.54], "O164": [0.46, -2.62, 0.49], "Ga149": [0.49, -2.36, -1.36], "O175": [-1.12, 1.79, 1.84], "N132": [-2.18, 0.2, -1.78], "O154": [2.8, -0.08, 0.58], "Ga139": [2.7, -0.02, -1.22], "N135": [-0.03, 2.48, -1.68], "O198": [1.37, -0.04, 2.83], "O247": [-1.19, -1.47, 2.53], "O161": [-2.48, -1.97, 0.55], "Ga146": [-2.63, -1.6, -1.23], "Al212": [-1.1, -2.95, 1.36], "Si238": [2.76, 0.36, 2.1], "Al206": [1.69, -3.53, 1.43], "Ga117": [-2.19, 0.21, -3.75], "Ga120": [0.01, 2.5, -3.69]}, "PBEsol's initial-state changes of the near atoms' lines, with no hole, eV": {"Ga150 2p": 0.35, "N134 1s": 0.08, "Al170 2p": 0.39, "O164 1s": 0.07, "Ga149 2p": 0.05, "O175 1s": -0.13, "N132 1s": 0.23, "O154 1s": -0.31, "Ga139 2p": -0.07, "N135 1s": 0.22, "O198 1s": 0.53, "O247 1s": -0.15, "O161 1s": -0.04, "Ga146 2p": 0.06, "Al212 2p": 0.12, "Si238 2p": 0.05, "Al206 2p": 0.08, "Ga117 2p": 0.14, "Ga120 2p": 0.14}}], "agreement_of_the_functionals_on_the_changes": {"margin": 0.1, "all methods": {"on_each_atom's_sign": {"agree": 3, "disagree": 0}, "on_each_pair's_order": {"agree": 2, "disagree": 0, "too_close_to_tell": 1}}, "r²SCAN against HSE06": {"on_each_atom's_sign": {"agree": 3, "disagree": 0}, "on_each_pair's_order": {"agree": 2, "disagree": 0, "too_close_to_tell": 1}, "mean_difference": -0.0233, "mean_absolute_difference_as_percent_of_the_mean_size": 4.5, "mean_absolute_difference_in_changes_between_atoms_as_percent_of_their_mean_size": 18.2}, "PBEsol against HSE06": {"on_each_atom's_sign": {"agree": 3, "disagree": 0}, "on_each_pair's_order": {"agree": 2, "disagree": 0, "too_close_to_tell": 1}, "mean_difference": -0.0467, "mean_absolute_difference_as_percent_of_the_mean_size": 9.0, "mean_absolute_difference_in_changes_between_atoms_as_percent_of_their_mean_size": 21.2}}, "median minutes for one hole on 32 CPUs, with each functional starting from the last one's orbitals": {"PBEsol": 5.9, "r²SCAN": 5.7, "HSE06": 43.5}, "run_times": ["single points of the ground state in VASP, in PBEsol, then r²SCAN, then HSE06, 2 runs (275 to 276 atoms): 3,941 to 4,016 s each on 32 vCPUs (AMD EPYC).", "single points with a core hole in VASP, in PBEsol, then r²SCAN, then HSE06, 14 runs (275 to 276 atoms): 2,422 to 5,859 s each on 32 vCPUs (AMD EPYC, Intel Xeon)."]}